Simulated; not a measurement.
{"material": "amorphous Si₅₇Al₂₇Mg₁₆ oxide", "family": "silicate glasses and oxynitrides", "design": {"base": "Si", "second": "Mg", "second_percent": 16, "third": "Al", "third_percent": 27, "fourth": null, "fourth_percent": 0, "nitrogen": 0}, "nominal_atomic_percent": {"Al": 9.98, "Mg": 5.91, "O": 63.03, "Si": 21.07}, "method": "The learned potential PET-MAD-S 1.6 cooled 6 melts of about 100 atoms (starting temperature 4000 to 4400 K) at 87 to 97 K/ps, with its pressure corrected to DFT's, to 45% of their starting temperature, and then to 300 K in a few ps. r²SCAN+rVV10 then relaxed each glass's atoms and volume at 0 K. Springs kept the hot anions from pairing. So fast a quench leaves more disorder than a real glass has, and the composition may really crystallise or unmix. VASP then calculated the cells in r²SCAN+rVV10 at one k-point, without spin. A cell counts as relaxed if no force is over 0.15 eV/Å. A learned potential proposes how the ions follow a strain or a field, and directions in which it slides are pinned. That can leave one cell's modulus a fifth too high. The moduli are Voigt's averages, an upper bound. Neighbours are counted within 1.32 times the cation's usual distance to its three nearest anions, and their means are over the cations. The mean bond length averages each kind of bond's median. The formation energy is from the elements' crystals and molecules, whose runs had their own cutoff and k-meshes, with no correction. The electrons' responses are plain r²SCAN's. The spectrum is of independent electrons on a finer mesh, with the empty bands raised by HSE06's shift. Tauc's line is fitted where α is 30,000 to 200,000 per cm, and no gap is given where it ends well below the cells' lowest transitions. The index is at 633 nm, from ε∞ in a finite field, with that spectrum's dispersion.", "check_against_measurements": {"summary": "Against measurements on dense films and bulk glasses of oxides and oxynitrides, this method's mean error, and its root-mean-square error in a change, were: density 1% low and 5% (45 cases); Young's modulus 18% low and 21% (29 cases); index 1% high and 3% (34 cases); dielectric constant κ 3% low and 37% (76 cases); Tauc gap 13% low and 23% (31 cases, and 1 with no value). Over amorphous materials of all sorts, they were 1% high and 2% for 50 bond lengths, and 1% high and 13% for 53 coordination numbers. No formation energy or thermal conductivity was compared.", "properties": {"density": {"bar": "met", "least_change_taken_as_resolved": "12%"}, "Young's modulus": {"bar": "missed, with an error in a change of 21% (23% among films), against a bar of 11% and 64% for predicting no change", "least_change_taken_as_resolved": "26%"}, "refractive index": {"bar": "missed, with an error in a change of 4.1% among films, against a bar of 3.5% and 19% for predicting no change", "least_change_taken_as_resolved": "7%"}, "dielectric constant κ": {"bar": "missed, with an error in a change of 37% (45% among films), against a bar of 15% and 90% for predicting no change", "least_change_taken_as_resolved": "57%"}, "Tauc gap": {"bar": "missed, with an error in a change of 23%, against a bar of 9% and 39% for predicting no change", "least_change_taken_as_resolved": "26%"}, "mean bond length": {"bar": "missed, with an error in a change of 2.7% among films, against a bar of 2% and 22% for predicting no change", "least_change_taken_as_resolved": "4%"}, "mean coordination number": {"bar": "missed, with an error in a change of 13% (15% among films), against a bar of 10% and 69% for predicting no change", "least_change_taken_as_resolved": "17%"}}}, "density_g_per_cm3": {"mean": 2.593, "standard_error": 0.018, "cells": 6}, "youngs_modulus_gpa": {"mean": 82.997, "standard_error": 2.801, "cells": 6}, "refractive_index": {"mean": 1.554, "standard_error": 0.004, "cells": 4}, "static_dielectric_constant": {"mean": 5.893, "standard_error": 0.063, "cells": 4}, "tauc_gap_ev": {"mean": 6.185, "standard_error": 0.064, "cells": 4}, "mean_coordination": {"mean": 4.153, "standard_error": 0.025, "cells": 6}, "mean_bond_length_angstrom": {"mean": 1.739, "standard_error": 0.003, "cells": 6}, "formation_energy_ev_per_atom": {"mean": -3.007, "standard_error": 0.007, "cells": 6}, "reuss_lower_bound_on_youngs_modulus_gpa": 75.437, "neighbours": {"Al": {"O": {"number": 4.183, "median_distance_angstrom": 1.769}}, "Mg": {"O": {"number": 4.611, "median_distance_angstrom": 2.044}}, "O": {"Al": {"number": 0.664, "median_distance_angstrom": 1.769}, "Mg": {"number": 0.439, "median_distance_angstrom": 2.044}, "Si": {"number": 1.336, "median_distance_angstrom": 1.625}}, "Si": {"O": {"number": 4.008, "median_distance_angstrom": 1.625}}}, "spectrum": {"note": "Near and below the gap it includes the defect states that so fast a quench leaves.", "photon_energy_ev": [5.2, 5.7, 6.2, 6.7, 7.2, 7.7, 8.2, 8.7, 9.2], "epsilon_2": [0.001, 0.006, 0.024, 0.064, 0.157, 0.274, 0.432, 0.612, 0.848]}, "notes_on_the_results": {"remarks": ["HSE06's highest filled and lowest empty levels at Γ, which may be a defect's, lie 5.29, 5.38, 5.59, 5.87 eV apart in the cells. It puts the six levels on each side of the gap 1.14 eV further apart, on average, than r²SCAN does.", "Tauc's line is fitted to the cells' mean r²SCAN spectrum of independent electrons, raised by that much, where α is 30,000 to 200,000 cm⁻¹. α first reaches 10,000 cm⁻¹ at 6.60 eV and 100,000 cm⁻¹ at 8.25 eV.", "The cells' own indices are 1.563, 1.553, 1.546, 1.554, and those cells' mean density is 2.592 g/cm³."]}, "run_times": ["melt and quench on the learned potential PET-MAD-S 1.6 (with VASP's single points, to correct its pressure), 6 runs (100 atoms): 4,120 to 6,064 s each on 4 vCPUs (AMD EPYC, Intel Xeon).", "r²SCAN+rVV10 relaxation in VASP, 6 runs (100 atoms): 224 to 650 s each on 16 vCPUs (AMD EPYC, Intel Xeon).", "r²SCAN response to a field in VASP, 4 runs (100 atoms): 531 to 1,105 s each on 16 vCPUs (AMD EPYC, Intel Xeon).", "r²SCAN+rVV10 force constants in VASP, 4 runs (100 atoms): 425 to 692 s each on 16 vCPUs (AMD EPYC, Intel Xeon).", "r²SCAN+rVV10 elastic constants in VASP, 6 runs (100 atoms): 606 to 1,158 s each on 16 vCPUs (AMD EPYC, Intel Xeon).", "HSE06 levels in VASP, 4 runs (100 atoms): 98 to 151 s each on 16 vCPUs (AMD EPYC, Intel Xeon).", "r²SCAN optical spectrum in VASP, 4 runs (100 atoms): 344 to 445 s each on 16 vCPUs (AMD EPYC, Intel Xeon)."]}